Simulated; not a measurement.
{"formula": "Sr2FeF7", "space_group": "P2_1/c", "property": "band gap and magnetic moments under pressure", "method": {"name": "r²SCAN+U (U = 2.5 eV on Fe), from cells of slightly less and more volume with the shape and atoms relaxed, at 0 K", "program": "dft", "known_error": "In our tests of r²SCAN on nine mostly stiff crystals without moments, the gap's dE/d ln V was on average 1.0 eV from the measured one and its dE/dP 7 meV per GPa, though a soft crystal's error per GPa can be many times that, and those tests say nothing of a magnet's slopes."}, "notes": ["The remaining notes are on the crystal's structure and ground state.", "In our tests on five chlorides and bromides, the gap in r²SCAN with a U was up to 1.5 eV too narrow. We have tested no fluoride, whose gap may be several eV too narrow.", "r²SCAN+U can choose the wrong magnetic order, or give one to a crystal that really has none."], "caution": "Some of these results are doubtful; see the notes after them.", "structure": {"cell": {"a": 5.387, "b": 12.084, "c": 8.142, "beta": 90.28}, "sites": [["Sr", "4e", 0.2369, 0.22, 0.4505], ["Sr", "4e", 0.2374, 0.5609, 0.3217], ["Fe", "4e", 0.2803, 0.6248, 0.7825], ["F", "4e", 0.0189, 0.7456, 0.3001], ["F", "4e", 0.0196, 0.6053, 0.594], ["F", "4e", 0.1945, 0.6316, 0.0155], ["F", "4e", 0.2113, 0.0358, 0.283], ["F", "4e", 0.3926, 0.074, 0.6275], ["F", "4e", 0.4833, 0.7337, 0.2927], ["F", "4e", 0.4872, 0.606, 0.5769]], "relaxed_in": "r²SCAN+U (U = 2.5 eV on Fe)", "starting_structure": "a guess, made by putting other elements into another crystal's structure, and relaxing or resizing it with learned potentials"}, "values": {"gap_slope_with_pressure_meV_per_GPa": 11.6, "gap_slope_with_log_volume_eV": -0.92, "least_direct_gap_slope_with_log_volume_eV": -0.92, "log_moment_slope_with_log_volume": 0.01, "hydrostatic_bulk_modulus_GPa": 79.1}, "ground_state": {"method": "r²SCAN+U", "program": "dft", "energy_above_hull_meV_per_atom": 10, "band_gap_eV": 4.09, "magnetic_order": "antiferromagnetic", "kind_of_order_is_decided_in_this_method": false}, "notes_on_the_results": {"notes": ["With 2% less and more volume (steps of 0.02 in ln V), and the shape and atoms relaxed, in the same magnetic order, the pressure changes by +1.66 and −1.50 GPa, which is a bulk modulus of 79.1 GPa. Each 1% of volume changes a by 0.45%, b by 0.26% and c by 0.29%, and the angles too.", "The r²SCAN+U gap changes by +17 meV when squeezed and by −20 meV when stretched, so dE/d ln V is −0.92 eV and dE/dP is 11.6 meV per GPa.", "The gap stays direct, so the least direct gap has nearly the same slope.", "The integral of the spin density's size, which is 0.50 μB per atom, changes by −0.01% when squeezed and by +0.01% when stretched, so d ln m/d ln V is 0.01.", "A slope of under 1 eV in the volume is within the method's error, so even its sign is unsure.", "The remaining notes are on the crystal's structure and ground state.", "The magnetic order is undecided, since the lowest states are too close to rank with confidence."]}, "run_times": {"this_property": ["r²SCAN+U relaxation in a fixed cell, 9 runs (40 atoms, 84 k-points, spin-polarised): from 91 s (3 steps) to 5.8 min (5 steps) on 16 vCPUs, summing to 34 min.", "r²SCAN+U single point with band energies, 3 runs (40 atoms, 84 k-points, spin-polarised): from 74 s to 3.7 min (both of those: bands at 34 k-points) on 16 vCPUs, summing to 8.2 min.", "Together these used 11 vCPU-hours."]}}